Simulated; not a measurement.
{"material": "Pb(111) on SrO-ended SrTiO₃(001) (cubic perovskite structure)", "family": "metal films on oxides and halides", "design": {"metal": "Pb(111)", "substrate": "SrTiO3(001):SrO"}, "interface": "Pb(111) on SrO-ended SrTiO₃(001) (cubic perovskite structure)", "metal_structure": "fcc", "model": "A clean film on a clean face, at 0 K. It is strained to a common cell with at least six of its atoms to a layer, and never to a smaller one or a multiple of that, even where the two lattices match, so it usually meets the face at many different sites. The work of adhesion is the work to part them, or twice the metal's surface energy if that is less. The contact angle follows from it by the Young–Dupré equation.", "method": "r²SCAN+rVV10 with PAW, in the DFT code. The learned potential PET-MAD searched for the face's reconstruction and the film's placing, and DFT relaxed the lowest that it found, with the ceramic's lower half held and the film's outer layers rigid. There is no dipole correction. Each material's crystal, the ceramic's surface energy and the metal's were calculated once beforehand, and aren't among this design's timed runs. The crystals are from the DFT code, and a surface energy whose method isn't given above is from the DFT code.", "check_against_measurements": {"summary": "The work of adhesion was compared with published wetting, mostly read at second hand (Harding 1970, Ogino 1973, Li 1992, Gladkikh 2015, and others). Nearly all is of liquid drops, whose works were divided by 0.78, the median ratio of the liquids' measured tensions to the calculated surface energies. On 46 pairs, changes were 0.73 J/m² off, against 0.84 for predicting none, but changes of substrate alone were no better than predicting none, and Fe, Co and Ni on silica came out about 1 J/m² too low. So the least change is supported only for a change of metal. A single contact angle, fitted to all pairs, does better, at 0.60. Pairs that reacted in the laboratory were left out, though some are allowed here, such as Ti on MgO. The angle was not scored, and the height and the barrier are unchecked. Three pairs that were found later, on Y₂O₃ and BaTiO₃, were missed by 0.4 to 0.6 J/m², and leave those figures nearly as they are. Only 16 of the listed crystals were compared, so the rest are unchecked, as are films of Sb, Bi and compounds.", "properties": {"work of adhesion": {"bar": "missed, with an error in a change of 0.73 J/m² where at most 0.45 was allowed, and 73% of signs right where 80% were needed", "least_change_taken_as_resolved": "0.8 J/m²"}}, "failed": {"a work of adhesion's change between two substrates": "an error in a change of 0.68 J/m², against a bar of 0.45 and 0.60 for predicting no change"}}, "warnings": ["There is no Hubbard U, and no spin unless the metal is a magnet, so electrons that pass to the oxide's cations are poorly described."], "work_of_adhesion_J_per_m2": 0.51, "work_to_part_J_per_m2": 0.51, "work_to_part_before_sides_relax_J_per_m2": 0.68, "work_to_part_by_PET_MAD_J_per_m2": 0.28, "given_back_as_sides_relax_J_per_m2": {"film": 0.09, "ceramic": 0.07}, "contact_angle_degrees": 84, "metal_surface_energy_J_per_m2": 0.47, "ceramic_surface_energy_mean_of_both_faces_J_per_m2": 1.43, "first_layer_above_highest_ceramic_atom_angstrom": 3.01, "first_layer_to_nearest_ceramic_atom": {"Pb–Sr": {"least_angstrom": 3.59, "mean_angstrom": 3.7, "film_atoms": 12, "film_atoms_near_the_least": 12, "near_means_within_angstrom": 0.35}, "Pb–O": {"least_angstrom": 2.35, "mean_angstrom": 3.48, "film_atoms": 12, "film_atoms_near_the_least": 2, "near_means_within_angstrom": 0.35}, "Pb–Ti": {"least_angstrom": 4.43, "mean_angstrom": 5.27, "film_atoms": 12, "film_atoms_near_the_least": 2, "near_means_within_angstrom": 0.35}}, "in_the_top_angstrom_of_a_cell_of_the_bare_face": "1 O and 1 Sr", "area_angstrom2": 121.5, "film_principal_strains": [0.0227, -0.0684], "angle_as_laid_between_film_shortest_in_plane_bond_and_face_shortest_repeat_degrees": 5.7, "k_mesh": [3, 2, 1], "electron_barrier_with_HSE06_edges_eV": 1.1, "ceramic_HSE06_gap_on_its_mesh_eV": 3.35, "barrier_range_over_the_middle_atoms_eV": 0.47, "barrier_definition": "The bulk's HSE06 conduction edge, lined up on the electrostatic potential at the slab's middle atoms, less the slab's r²SCAN+rVV10 Fermi level. The range is the span of those atoms' line-ups. That span is between single sites of a thin, relaxed slab, and isn't the mean's error. In 173 test designs the innermost atoms alone moved the mean by at most about 0.25 eV.", "structure_relaxed_by_PET_MAD": {"cell_angstrom": [[3.897, 7.794, 0.0], [-11.691, 7.794, 0.0], [0.0, 0.0, 32.983]], "elements": ["Sr", "Sr", "Sr", "Sr", "Sr", "Sr", "Sr", "Sr", "O", "O", "O", "O", "O", "O", "O", "O", "Ti", "Ti", "Ti", "Ti", "Ti", "Ti", "Ti", "Ti", "O", "O", "O", "O", "O", "O", "O", "O", "O", "O", "O", "O", "O", "O", "O", "O", "Sr", "Sr", "Sr", "Sr", "Sr", "Sr", "Sr", "Sr", "O", "O", "O", "O", "O", "O", "O", "O", "Ti", "Ti", "Ti", "Ti", "Ti", "Ti", "Ti", "Ti", "O", "O", "O", "O", "O", "O", "O", "O", "O", "O", "O", "O", "O", "O", "O", "O", "Sr", "Sr", "Sr", "Sr", "Sr", "Sr", "Sr", "Sr", "O", "O", "O", "O", "O", "O", "O", "O", "Ti", "Ti", "Ti", "Ti", "Ti", "Ti", "Ti", "Ti", "O", "O", "O", "O", "O", "O", "O", "O", "O", "O", "O", "O", "O", "O", "O", "O", "Pb", "Pb", "Pb", "Pb", "Pb", "Pb", "Pb", "Pb", "Pb", "Pb", "Pb", "Pb", "Pb", "Pb", "Pb", "Pb", "Pb", "Pb", "Pb", "Pb", "Pb", "Pb", "Pb", "Pb", "Pb", "Pb", "Pb", "Pb", "Pb", "Pb", "Pb", "Pb", "Pb", "Pb", "Pb", "Pb", "Pb", "Pb", "Pb", "Pb", "Pb", "Pb", "Pb", "Pb", "Pb", "Pb", "Pb", "Pb"], "positions_angstrom": [[-7.807, 7.82, 15.116], [-7.795, 11.707, 15.121], [-3.854, 3.892, 15.076], [-3.906, 7.795, 15.094], [-3.951, 11.69, 15.071], [-11.699, 7.795, 15.128], [-0.007, 3.883, 15.121], [0.004, 7.766, 15.111], [-5.841, 5.853, 15.369], [-5.866, 9.762, 15.234], [-1.911, 1.956, 15.229], [-1.919, 5.826, 15.239], [-1.955, 9.726, 15.368], [-5.874, 13.622, 15.228], [-9.743, 9.742, 15.234], [1.961, 5.848, 15.232], [-5.858, 5.847, 13.32], [-5.87, 9.752, 13.368], [-1.94, 1.933, 13.368], [-1.94, 5.837, 13.371], [-1.951, 9.74, 13.317], [-5.867, 13.656, 13.367], [-9.754, 9.75, 13.368], [1.947, 5.84, 13.366], [-7.779, 5.841, 13.346], [-7.792, 9.734, 13.294], [-0.012, 9.742, 13.349], [-3.907, 5.845, 13.343], [-3.884, 9.738, 13.337], [-7.793, 13.64, 13.288], [0.003, 1.946, 13.29], [0.001, 5.847, 13.295], [-5.844, 7.776, 13.344], [-5.843, 11.686, 13.281], [-1.95, 3.898, 13.287], [-1.949, 7.806, 13.341], [-5.845, 3.893, 13.374], [-9.738, 7.791, 13.308], [-9.74, 11.69, 13.305], [1.946, 7.794, 13.303], [-7.82, 7.812, 11.302], [-7.805, 11.696, 11.3], [-3.864, 3.893, 11.304], [-3.9, 7.792, 11.308], [-3.934, 11.695, 11.302], [-0.002, 0.0, 11.296], [0.006, 3.893, 11.3], [0.022, 7.774, 11.302], [-5.843, 5.833, 11.376], [-5.827, 9.72, 11.331], [-1.968, 1.947, 11.328], [-1.967, 5.862, 11.332], [-1.949, 9.753, 11.375], [-5.824, 13.641, 11.327], [-9.738, 9.738, 11.325], [1.946, 5.846, 11.325], [-5.846, 5.846, 9.406], [-5.846, 9.743, 9.406], [-1.949, 1.949, 9.406], [-1.949, 5.846, 9.406], [-1.949, 9.743, 9.406], [-5.846, 13.64, 9.406], [-9.743, 9.743, 9.406], [1.948, 5.846, 9.406], [-7.794, 5.846, 9.406], [-7.794, 9.743, 9.406], [0.0, 9.743, 9.406], [-3.897, 5.846, 9.406], [-3.897, 9.743, 9.406], [-7.794, 13.64, 9.406], [-0.0, 1.949, 9.406], [-0.0, 5.846, 9.406], [-5.846, 7.794, 9.406], [-5.846, 11.691, 9.406], [-1.949, 3.897, 9.406], [-1.949, 7.794, 9.406], [-5.846, 3.897, 9.406], [-9.743, 7.794, 9.406], [1.948, 3.897, 9.406], [1.948, 7.794, 9.406], [-7.781, 7.809, 7.338], [-7.781, 11.706, 7.338], [-3.884, 3.912, 7.338], [-3.884, 7.809, 7.338], [-3.884, 11.706, 7.338], [-11.678, 7.809, 7.338], [0.014, 3.912, 7.338], [0.014, 7.809, 7.338], [-5.857, 5.836, 7.431], [-5.857, 9.734, 7.431], [-1.96, 1.939, 7.431], [-1.96, 5.836, 7.431], [-1.96, 9.734, 7.431], [-5.857, 13.63, 7.431], [-9.754, 9.734, 7.431], [1.937, 5.836, 7.431], [-5.798, 5.894, 5.595], [-5.798, 9.791, 5.595], [-1.901, 1.997, 5.595], [-1.901, 5.894, 5.595], [-1.901, 9.791, 5.595], [-5.798, 13.688, 5.595], [-9.695, 9.791, 5.595], [1.996, 5.894, 5.595], [-7.84, 5.808, 5.501], [-7.84, 9.705, 5.501], [-0.046, 9.705, 5.501], [-3.943, 5.808, 5.501], [-3.943, 9.705, 5.501], [-7.84, 13.602, 5.501], [-0.046, 1.911, 5.501], [-0.046, 5.808, 5.501], [-5.888, 7.754, 5.5], [-5.888, 11.651, 5.5], [-1.991, 3.857, 5.5], [-1.991, 7.754, 5.5], [-1.991, 11.651, 5.5], [-9.785, 7.754, 5.5], [1.906, 3.857, 5.5], [1.906, 7.754, 5.5], [-7.983, 13.853, 18.722], [-4.412, 18.397, 18.738], [-4.761, 15.144, 18.724], [-10.917, 15.866, 18.724], [-7.386, 20.405, 18.77], [-7.726, 17.158, 18.721], [-13.722, 17.736, 17.744], [-10.262, 22.371, 18.582], [-10.706, 19.147, 18.714], [-16.651, 19.688, 18.688], [-13.152, 24.27, 18.618], [-13.592, 21.151, 17.747], [-6.688, 15.339, 21.523], [-6.983, 12.09, 21.528], [-3.416, 16.638, 21.488], [-9.652, 17.309, 21.508], [-9.939, 14.051, 21.526], [-6.37, 18.592, 21.503], [-12.573, 19.265, 21.387], [-12.894, 16.019, 21.43], [-9.304, 20.566, 21.565], [-15.425, 21.188, 21.421], [-15.736, 17.943, 21.46], [-12.22, 22.501, 21.355], [-5.06, 16.836, 24.623], [-5.385, 13.588, 24.623], [-5.71, 10.341, 24.623], [-7.983, 18.785, 24.623], [-8.308, 15.537, 24.623], [-8.632, 12.29, 24.623], [-10.906, 20.733, 24.623], [-11.23, 17.486, 24.623], [-11.555, 14.238, 24.623], [-13.828, 22.682, 24.623], [-14.153, 19.434, 24.623], [-14.478, 16.186, 24.623], [-7.442, 13.805, 27.484], [-3.869, 18.352, 27.484], [-4.194, 15.104, 27.484], [-10.364, 15.754, 27.484], [-6.792, 20.3, 27.484], [-7.117, 17.053, 27.484], [-13.287, 17.702, 27.484], [-9.715, 22.249, 27.484], [-10.04, 19.001, 27.484], [-16.21, 19.651, 27.484], [-12.638, 24.197, 27.484], [-12.963, 20.95, 27.484]]}, "structure_relaxed_by_DFT": {"cell_angstrom": [[3.897, 7.794, 0.0], [-11.691, 7.794, 0.0], [0.0, 0.0, 32.983]], "elements": ["Sr", "Sr", "Sr", "Sr", "Sr", "Sr", "Sr", "Sr", "O", "O", "O", "O", "O", "O", "O", "O", "Ti", "Ti", "Ti", "Ti", "Ti", "Ti", "Ti", "Ti", "O", "O", "O", "O", "O", "O", "O", "O", "O", "O", "O", "O", "O", "O", "O", "O", "Sr", "Sr", "Sr", "Sr", "Sr", "Sr", "Sr", "Sr", "O", "O", "O", "O", "O", "O", "O", "O", "Ti", "Ti", "Ti", "Ti", "Ti", "Ti", "Ti", "Ti", "O", "O", "O", "O", "O", "O", "O", "O", "O", "O", "O", "O", "O", "O", "O", "O", "Sr", "Sr", "Sr", "Sr", "Sr", "Sr", "Sr", "Sr", "O", "O", "O", "O", "O", "O", "O", "O", "Ti", "Ti", "Ti", "Ti", "Ti", "Ti", "Ti", "Ti", "O", "O", "O", "O", "O", "O", "O", "O", "O", "O", "O", "O", "O", "O", "O", "O", "Pb", "Pb", "Pb", "Pb", "Pb", "Pb", "Pb", "Pb", "Pb", "Pb", "Pb", "Pb", "Pb", "Pb", "Pb", "Pb", "Pb", "Pb", "Pb", "Pb", "Pb", "Pb", "Pb", "Pb", "Pb", "Pb", "Pb", "Pb", "Pb", "Pb", "Pb", "Pb", "Pb", "Pb", "Pb", "Pb", "Pb", "Pb", "Pb", "Pb", "Pb", "Pb", "Pb", "Pb", "Pb", "Pb", "Pb", "Pb"], "positions_angstrom": [[-7.798, 7.814, 15.08], [-7.794, 11.705, 15.095], [-3.852, 3.885, 15.04], [-3.892, 7.794, 15.056], [-3.931, 11.694, 15.041], [-11.693, 7.788, 15.096], [0.0, 3.876, 15.094], [0.014, 7.769, 15.074], [-5.842, 5.838, 15.364], [-5.861, 9.748, 15.22], [-1.92, 1.958, 15.212], [-1.932, 5.841, 15.226], [-1.952, 9.734, 15.365], [-5.872, 13.626, 15.214], [-9.749, 9.743, 15.215], [1.956, 5.848, 15.214], [-5.847, 5.846, 13.287], [-5.86, 9.752, 13.352], [-1.931, 1.93, 13.346], [-1.931, 5.834, 13.35], [-1.943, 9.738, 13.283], [-5.859, 13.652, 13.35], [-9.745, 9.745, 13.348], [1.954, 5.835, 13.346], [-7.777, 5.84, 13.325], [-7.791, 9.736, 13.274], [-0.015, 9.743, 13.323], [-3.909, 5.844, 13.318], [-3.882, 9.739, 13.317], [-7.793, 13.639, 13.265], [0.001, 1.945, 13.265], [-0.002, 5.848, 13.275], [-5.841, 7.771, 13.322], [-5.841, 11.684, 13.266], [-1.95, 3.901, 13.269], [-1.95, 7.811, 13.317], [-5.843, 3.893, 13.354], [-9.737, 7.791, 13.282], [-9.742, 11.69, 13.279], [1.946, 7.794, 13.278], [-7.82, 7.814, 11.289], [-7.802, 11.694, 11.288], [-3.857, 3.893, 11.288], [-3.898, 7.794, 11.292], [-3.937, 11.695, 11.288], [0.001, -0.002, 11.285], [0.01, 3.891, 11.288], [0.027, 7.771, 11.288], [-5.844, 5.828, 11.362], [-5.825, 9.719, 11.323], [-1.972, 1.951, 11.318], [-1.97, 5.866, 11.324], [-1.95, 9.757, 11.361], [-5.822, 13.638, 11.318], [-9.738, 9.74, 11.316], [1.943, 5.847, 11.315], [-5.846, 5.846, 9.406], [-5.846, 9.743, 9.406], [-1.949, 1.949, 9.406], [-1.949, 5.846, 9.406], [-1.949, 9.743, 9.406], [-5.846, 13.64, 9.406], [-9.743, 9.743, 9.406], [1.948, 5.846, 9.406], [-7.794, 5.846, 9.406], [-7.794, 9.743, 9.406], [0.0, 9.743, 9.406], [-3.897, 5.846, 9.406], [-3.897, 9.743, 9.406], [-7.794, 13.64, 9.406], [0.0, 1.949, 9.406], [0.0, 5.846, 9.406], [-5.846, 7.794, 9.406], [-5.846, 11.691, 9.406], [-1.949, 3.897, 9.406], [-1.949, 7.794, 9.406], [-5.846, 3.897, 9.406], [-9.743, 7.794, 9.406], [1.948, 3.897, 9.406], [1.948, 7.794, 9.406], [-7.781, 7.809, 7.338], [-7.781, 11.706, 7.338], [-3.884, 3.912, 7.338], [-3.884, 7.809, 7.338], [-3.884, 11.706, 7.338], [-11.678, 7.809, 7.338], [0.014, 3.912, 7.338], [0.014, 7.809, 7.338], [-5.857, 5.836, 7.431], [-5.857, 9.734, 7.431], [-1.96, 1.939, 7.431], [-1.96, 5.836, 7.431], [-1.96, 9.734, 7.431], [-5.857, 13.63, 7.431], [-9.754, 9.734, 7.431], [1.937, 5.836, 7.431], [-5.798, 5.894, 5.595], [-5.798, 9.791, 5.595], [-1.901, 1.997, 5.595], [-1.901, 5.894, 5.595], [-1.901, 9.791, 5.595], [-5.798, 13.688, 5.595], [-9.695, 9.791, 5.595], [1.996, 5.894, 5.595], [-7.84, 5.808, 5.501], [-7.84, 9.705, 5.501], [-0.046, 9.705, 5.501], [-3.943, 5.808, 5.501], [-3.943, 9.705, 5.501], [-7.84, 13.602, 5.501], [-0.046, 1.911, 5.501], [-0.046, 5.808, 5.501], [-5.888, 7.754, 5.5], [-5.888, 11.651, 5.5], [-1.991, 3.857, 5.5], [-1.991, 7.754, 5.5], [-1.991, 11.651, 5.5], [-9.785, 7.754, 5.5], [1.906, 3.857, 5.5], [1.906, 7.754, 5.5], [-7.85, 13.85, 18.519], [-4.292, 18.374, 18.566], [-4.647, 15.142, 18.561], [-10.777, 15.866, 18.555], [-7.197, 20.427, 18.571], [-7.553, 17.172, 18.517], [-13.668, 17.721, 17.711], [-10.097, 22.28, 18.35], [-10.543, 19.081, 18.51], [-16.598, 19.717, 18.502], [-13.044, 24.303, 18.401], [-13.514, 21.147, 17.704], [-6.593, 15.364, 21.256], [-6.871, 12.104, 21.273], [-3.283, 16.622, 21.245], [-9.511, 17.334, 21.268], [-9.818, 14.079, 21.284], [-6.259, 18.615, 21.266], [-12.458, 19.264, 21.175], [-12.788, 16.03, 21.199], [-9.194, 20.586, 21.276], [-15.27, 21.154, 21.202], [-15.613, 17.932, 21.196], [-12.086, 22.505, 21.107], [-5.224, 16.904, 24.266], [-5.548, 13.656, 24.266], [-5.873, 10.408, 24.266], [-8.146, 18.852, 24.266], [-8.471, 15.605, 24.266], [-8.796, 12.357, 24.266], [-11.069, 20.801, 24.266], [-11.394, 17.553, 24.266], [-11.719, 14.306, 24.266], [-13.992, 22.749, 24.266], [-14.317, 19.502, 24.266], [-14.642, 16.254, 24.266], [-7.605, 13.873, 27.126], [-4.033, 18.419, 27.126], [-4.358, 15.172, 27.126], [-10.528, 15.821, 27.126], [-6.956, 20.368, 27.126], [-7.28, 17.12, 27.126], [-13.451, 17.77, 27.126], [-9.878, 22.316, 27.126], [-10.203, 19.069, 27.126], [-16.374, 19.718, 27.126], [-12.801, 24.265, 27.126], [-13.126, 21.017, 27.126]]}, "run_times": ["search of a film's placings with PET-MAD (168 atoms): 179 s on 16 vCPUs (AMD EPYC).", "r²SCAN+rVV10 relaxation of a slab, 5 runs (48 to 168 atoms): 89 to 904 s each on 16 vCPUs (AMD EPYC, Intel Xeon).", "r²SCAN+rVV10 relaxation of a joined cell (168 atoms): 263 s on 32 vCPUs (AMD EPYC).", "r²SCAN+rVV10 relaxation of a bare slab, 2 runs (120 atoms): 192 to 487 s each on 16 vCPUs (AMD EPYC).", "r²SCAN+rVV10 relaxation of a bare film in the DFT code, 2 runs (48 atoms): 54 to 373 s each on 16 vCPUs (AMD EPYC).", "r²SCAN+rVV10 single point of a crystal (5 atoms): 5 s on 16 vCPUs (Intel Xeon).", "HSE06 single point of a crystal (5 atoms): 11 s on 16 vCPUs (Intel Xeon).", "r²SCAN+rVV10 single point of a joined cell (168 atoms): 74 s on 32 vCPUs (AMD EPYC)."]}